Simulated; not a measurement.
{"property": "migration barrier of a dopant or an impurity", "host": "TiO2", "host_structure": "rutile", "guest": "Pt", "defect": "interstitial Pt", "charge": 2, "unpaired_electrons": 0, "choice_of_charge": "A rough first look in r²SCAN tried the charges +2, +1 and 0. This one was taken as the lowest of those over part of the gap. It needn't be the stable one at a given Fermi level.", "definition": "The highest point of the lowest path that was found on which the guest can travel without end in at least one direction, counted from the defect's lowest form (a form is a relaxed local minimum), at a fixed charge and spin. As for diffusion in equilibrium, the path needn't pass through that form, though a guest that starts there has to get out of it first. The guest may take a host atom's site while that atom stays beside it (within 3.3 Å for the lowest form, unless the path has a lower one, and about 4.5 Å on the way, or 0.3 Å more in the larger cell). It leaves out the energy to form the defect, and any trapping at others.", "method": "Plane-wave PAW DFT in our DFT code, on the host's r²SCAN lattice, with the supercell fixed and all atoms free. Forms were relaxed from many starts and joined by climbing-image elastic bands, in r²SCAN at 420 eV, in 72 sites with one mean-value k-point. The search then went on from its low forms and hops in 270 sites with one mean-value k-point. In all it took 91 relaxations and 92 bands in r²SCAN. r²SCAN's barrier is from single points on the deciding structures, at 520 eV with 2×2×2 k-points. HSE06's adds to each of those the change from r²SCAN to HSE06 in the 72-site cell, where both relaxed the forms and the bands. HSE06 had no search of its own. The barrier has no spin polarisation. Single points at 420 eV, with the searches' k-points, then tested the lowest form and the highest saddle against r²SCAN's triplet and, if that lay under 2.5 eV above, against a start with opposite spins. Warnings about magnetism can come from those. A charged cell has a uniform background, and no correction, which would nearly cancel in a barrier. There is no zero-point, thermal, spin–orbit or added dispersion term.", "known_errors": "Against measured barriers of interstitials, r²SCAN missed 13 in covalent semiconductors, mostly silicon, by 0.11 eV on average (at worst 0.75 too low); 5 of H, Li and He in TiO₂, SnO₂ and In₂O₃ by 0.42 eV on average (at worst 1.15 too low); and 10 loosely measured ones, most in nitrides, by 0.43 eV on average (at worst 1.15 too low). HSE06 did about as well. None was of a halogen or in HfO₂, ZrO₂ or Al₂O₃, and a measured barrier can include trapping or be along a harder direction. The search can miss a lower form or path. A second one, with other random starts and twice the effort, moved 3 of 97 barriers by over 0.1 eV. VASP, on the same structures, came within 0.02 eV of 18 r²SCAN barriers of closed-shell defects in hosts with a gap, on average, and 0.11 at worst.", "migration_barrier_eV": {"r2SCAN": 1.04, "HSE06": 1.03}, "r2SCAN_barrier_is_for_travel": "along [0 0 1]", "directions": {"about": "These are r²SCAN's as relaxed, and those by extent count from form A. Directions and planes are in the conventional cell, and stand for their equivalents, which together may span more dimensions than one path does. All but the lowest had a lighter search, and so are upper bounds.", "r2SCAN_barriers_by_extent_of_travel_eV": {"along [0 0 1]": 1.04, "in all three dimensions": 1.6}}, "path": {"about": "Structures and energies here are r²SCAN's as relaxed, before the final single points, and energies count from form A. A letter stands for all of a form's copies by symmetry, and a hop may be taken either way. Up to five of the lowest forms are listed, with those on the path. Other atoms than those named may lie well off their sites.", "forms": {"A": {"r2SCAN_energy_eV": 0.0, "is": "Pt between the sites. Nearest to the guest are 4 O at 1.96 to 2.03 Å."}, "B": {"r2SCAN_energy_eV": 0.6, "is": "Pt 0.8 Å from a site of Ti, with a displaced Ti atom 2.6 Å from it. Nearest to the guest are 4 O at 1.96 to 2.13 Å."}, "C": {"r2SCAN_energy_eV": 0.6, "is": "Pt between the sites. Nearest to the guest are 4 O at 1.96 to 2.07 Å and 1 O at 2.42 Å."}, "D": {"r2SCAN_energy_eV": 0.63, "is": "Pt between the sites, with a displaced Ti atom 2.9 Å from it. Nearest to the guest are 4 O at 1.94 to 2.19 Å."}, "E": {"r2SCAN_energy_eV": 0.66, "is": "Pt on a site of Ti, with a displaced Ti atom 2.5 Å from it. Nearest to the guest are 4 O at 2.00 to 2.03 Å and 1 O at 2.34 Å."}}, "hops": [{"hop": 1, "between": ["A", "A"], "largest_moves": "Pt by 1.5 Å", "r2SCAN_energies_along_it_eV": [0.0, 0.44, 1.04, 0.45, 0.0], "is_the_highest": true, "its_moments_or_occupations_change_on_the_way": true}], "a_sequence_of_hops_that_repeats": [1], "at_the_highest_saddle": "Nearest to the guest are 4 O at 2.01 Å."}, "r2SCAN_as_relaxed_by_sites_in_the_supercell_eV": {"72": 1.04, "270": 1.04, "72, for the larger cell's form and saddle": 1.07}, "structures": {"about": "The cells are the host's r²SCAN ones. The atoms are those within 4.5 Å of the guest, in Å from it, as r²SCAN relaxed them. The saddle needn't lie beside the lowest form.", "space_group": "P4_2/mnm (136)", "conventional_cell_ang": [[4.597, 0.0, 0.0], [0.0, 4.597, 0.0], [0.0, 0.0, 2.953]], "supercell_ang": [[13.791, 0.0, 0.0], [0.0, 13.791, 0.0], [0.0, 0.0, 14.767]], "lowest_form": ["Pt 0.00 0.00 0.00", "O 1.11 1.62 0.03", "O -1.11 -1.62 -0.03", "O 1.32 -0.83 1.31", "O -1.32 0.82 -1.31", "O 1.59 -1.08 -1.61", "O -1.61 1.06 1.62", "Ti 2.66 0.01 -0.01", "Ti -2.66 -0.03 0.01", "Ti -0.06 2.37 1.50", "Ti 0.05 -2.40 -1.51", "Ti 0.03 2.47 -1.53", "Ti -0.04 -2.48 1.52", "O -0.91 3.19 -0.01", "O 0.90 -3.21 0.01", "O 0.89 1.38 -2.92", "O 0.87 1.39 2.92", "O -0.88 -1.40 -2.92", "O -0.90 -1.40 2.92", "O 3.25 0.89 -1.53", "O 3.27 0.86 1.51", "O -3.25 -0.91 1.53", "O -3.28 -0.87 -1.51", "Ti 2.27 -0.05 -2.95", "Ti -2.28 0.03 2.95", "Ti 2.27 0.04 3.00", "Ti -2.28 -0.06 -3.00", "O -3.79 1.40 0.00", "O 3.78 -1.42 0.00", "O 1.37 3.75 1.49", "O 1.39 3.75 -1.49", "O -1.38 -3.77 -1.49", "O -1.40 -3.77 1.49", "O -0.90 3.19 -2.96", "O 0.90 -3.20 2.96", "O -0.87 3.24 2.99"], "highest_saddle": ["Pt 0.00 0.00 0.00", "O -1.07 1.59 0.60", "O 1.07 -1.59 0.60", "O -1.59 -1.07 -0.60", "O 1.59 1.07 -0.60", "Ti -2.57 -0.01 0.75", "Ti -0.01 2.57 -0.75", "Ti 2.57 0.01 0.75", "Ti 0.01 -2.57 -0.75", "O 0.92 -1.43 -2.21", "O -1.44 -0.92 2.21", "O 1.44 0.92 2.21", "O -0.92 1.44 -2.21", "Ti -0.02 -2.41 2.28", "Ti 0.02 2.41 2.28", "Ti -2.41 0.02 -2.28", "Ti 2.41 -0.02 -2.28", "O -0.88 -3.25 0.77", "O -3.25 0.88 -0.77", "O 0.88 3.25 0.77", "O 3.25 -0.88 -0.77", "O 0.89 -1.40 3.67", "O -0.89 1.40 3.67", "O -1.40 -0.89 -3.67", "O 1.40 0.89 -3.67", "O -3.24 0.89 2.27", "O 3.24 -0.89 2.27", "O -0.89 -3.24 -2.28", "O 0.89 3.24 -2.27", "O -3.82 -1.38 0.76", "O -1.38 3.82 -0.76", "O 3.82 1.38 0.76", "O 1.38 -3.82 -0.76", "Ti 0.02 -2.21 -3.65", "Ti -0.02 2.21 -3.65", "Ti 2.21 0.02 3.65", "Ti -2.21 -0.02 3.65"]}, "warnings_in_any_run_including_those_set_aside": {"cutoff_below_recommended": "The cutoff of 420 eV is below the recommended 500 eV.", "changed_orbitals": "An atom's p, d or f electrons moved to other orbitals or atoms between two SCF runs.", "neb_electronic_states": "The barrier may be based on energies from two different electronic states.", "neb_end_point": "The last end point is at least 0.594 eV higher than another geometry on the same side of the energy maximum, so the barrier from this end point is underestimated.", "lost_moment": "An atom or the cell lost its initial magnetic moment."}, "run_times": ["a first look at one charge, with several r²SCAN relaxations side by side, in our DFT code (73 atoms): 289 s on 16 vCPUs (AMD EPYC).", "a stretch of the search, which is many r²SCAN relaxations and elastic bands, in our DFT code, 5 runs (73 to 271 atoms): 996 to 7,170 s each on 16 vCPUs (AMD EPYC).", "r²SCAN single point, in our DFT code, 2 runs (73 atoms): 14 to 25 s each on 16 vCPUs (AMD EPYC).", "r²SCAN single point, at the higher cutoff and on the finer mesh, in our DFT code, 2 runs (271 atoms): 363 to 417 s each on 16 vCPUs (AMD EPYC).", "relaxations in r²SCAN and then in HSE06, in our DFT code (73 atoms): 68 s on 16 vCPUs (AMD EPYC).", "elastic bands in r²SCAN and then in HSE06, with their ends' relaxations, in our DFT code (73 atoms): 407 s on 16 vCPUs (AMD EPYC).", "HSE06 single point, in our DFT code (73 atoms): 41 s on 16 vCPUs (AMD EPYC).", "r²SCAN single points that test a closed shell against spin-polarised states, in our DFT code (271 atoms): 948 s on 16 vCPUs (AMD EPYC).", "r²SCAN and HSE06 single points that test a closed shell against spin-polarised states, in our DFT code, 2 runs (73 atoms): 240 to 260 s each on 16 vCPUs (AMD EPYC)."]}